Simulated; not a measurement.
{"series": "Ti(CH3CH(CH2)CH3)I3* + H* → TiI3* + CH3CH(CH3)CH3* (CH3CH(CH2)CH3 is isobutyl, C4H9), on the clean faces of conductors", "what_changes": "the face", "about": "These values are gathered from the members' own records, and the series may have further members that aren't given here. A pair of members is compared in the methods that have both. The methods disagree on it if two put it in opposite orders, each by more than any stated margin, and it's otherwise too close to tell if one is within that margin. Signs are counted likewise. A percentage is null where the mean size is within the margin. Agreement between methods doesn't show that they're right.", "quantities": [{"quantity": "the reaction's energy, in eV", "methods_and_checks": ["Plane-wave PAW DFT. rev-vdW-DF2 made the structures and vibrations, from starts that learned potentials proposed, and r²SCAN+rVV10, optB88-vdW and RPBE are single points on those structures. optB88-vdW is close kin to rev-vdW-DF2, so their agreement shows little, and RPBE has no dispersion, so it binds large fragments too weakly. A star marks what is adsorbed. Each fragment is alone in its cell on a clean face, where a film that grows is crowded and rough. Energies are electronic, with no zero-point energy unless they say so. Against 9 binding energies of H, O and small molecules on Ru, Rh and Ir, derived from measurements, the mean absolute error was 0.33 eV (29% of the mean size) in rev-vdW-DF2, 0.49 (43%) in r²SCAN+rVV10, 0.33 (29%) in optB88-vdW and 0.29 (25%) in RPBE. In rev-vdW-DF2, all of them were too strong. RPBE's error is mostly that of NH₃ and two alkanes, which it binds too weakly or not at all. In rev-vdW-DF2, 7 differences between them of over 0.2 eV (0.61 on average) were 25% off, and 100% had the right sign. So rev-vdW-DF2 missed our pass mark (0.2 eV and 25%, with differences under 50% off and 85% right in sign). Trends between faces are barely tested. No measured case had a halogen, a precursor or a large ligand, or was on Mo or a compound. In all 26 whole reactions that were checked against tabulated enthalpies (of metal halides, carbonyls and RuO₄), all four methods put the way from the gaseous precursor to the film too far uphill, by a mean 1.6 to 1.9 eV a molecule (47% to 57% of the mean size). Their spread doesn't show this error, and how it's shared among the steps is unknown."], "members": [{"member": "Al₃Ti(110)", "note": "Ti(CH3CH(CH2)CH3)I3* has a moment in r²SCAN+rVV10 that differs from rev-vdW-DF2's by over 2 μB, so that energy may include the slab's own magnetism.", "rev-vdW-DF2": -0.62, "r²SCAN+rVV10": -0.59, "optB88-vdW": -0.63, "RPBE": -1.2}, {"member": "γ-TiAl(110)", "rev-vdW-DF2": -0.18, "r²SCAN+rVV10": -0.13, "optB88-vdW": -0.2, "RPBE": -0.76}]}, {"quantity": "the barrier, as the rise from the reactants to the highest of them, the top and the products, in eV"}]}